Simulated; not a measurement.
{"formula": "CsCuScF6", "space_group": "Imma", "property": "effective masses", "method": {"name": "r²SCAN without spin–orbit coupling or phonons, as the bare bands' conductivity masses, averaged over each edge's carriers at 300 K", "program": "The DFT code and BoltzTraP2 26.3.1"}, "notes": ["A carrier's mass is the harmonic mean over directions.", "The distance to the next band is the least at one k-point, among the states within 0.1 eV of the edge.", "The moments are held in their order, which a real crystal may have lost at 300 K. Another order, even of nearly the same energy, can halve or double a heavy mass.", "Values are capped at 50 mₑ. A heavier mass is only rough, and the interpolation's noise can make it far too light.", "Coordinates of k are in the reciprocal axes of the conventional cell.", "The remaining notes are on the crystal's structure and ground state.", "r²SCAN can choose the wrong magnetic order, or give one to a crystal that really has none."], "caution": "Some of these results are doubtful; see the notes after them.", "values": {"electron_mass_mₑ": 18, "electron_masses_by_direction_mₑ": {"along a": 8.6, "along c": 30, "along b": "over 50"}, "electron_density_of_states_mass_mₑ": 11, "effective_density_of_conduction_states_at_300_K_per_cm3": 9.2e+20, "conduction_bottom_at": "zone-boundary point k = (0.5, 0, 0.5)", "distance_to_the_next_conduction_band_of_its_spin_eV": 3.18, "hole_mass_mₑ": 8.4, "hole_masses_by_direction_mₑ": {"along c": 5.3, "along b": 12, "along a": 12}, "hole_density_of_states_mass_mₑ": 10, "effective_density_of_valence_states_at_300_K_per_cm3": 8.3e+20, "valence_top_at": "zone-boundary point k = (0, 0, 1)", "distance_to_the_next_valence_band_of_its_spin_eV": 0.63}, "structure": {"cell": {"a": 7.154, "b": 7.696, "c": 10.831}, "sites": [["Cs", "4e", 0, 0.25, 0.5991], ["Cu", "4c", 0.25, 0.25, 0.25], ["Sc", "4a", 0, 0, 0], ["F", "4e", 0, 0.25, 0.3031], ["F", "4e", 0, 0.25, 0.9349], ["F", "16j", 0.2033, 0.056, 0.1199]], "relaxed_in": "r²SCAN", "starting_structure": "a calculated one from the Materials Project"}, "ground_state": {"method": "r²SCAN", "program": "dft", "energy_above_hull_meV_per_atom": 5, "magnetic_order": "antiferromagnetic"}, "notes_on_the_results": {"notes": ["Electrons, whose edge lies at the zone-boundary point k = (0.5, 0, 0.5): 8.62 mₑ along a, 29.8 along c and 62 along b, with a harmonic mean of 18.1. Their density-of-states mass, with all bands and valleys, is 11.1 mₑ. At the edge's own wavevector, the next band of its spin lies 3.29 eV higher. Among the states within 0.1 eV of the edge, that vertical distance falls to about 3.18 eV.", "The gap of these bands, 1.17 eV, is well under HSE06's, 4.59, but HSE06 can overstate the gaps of such compounds, so either may be the nearer.", "The remaining notes are on the crystal's structure and ground state.", "Without a U, the gap in r²SCAN of a compound with moments on an open d shell can be several times too narrow."], "on_the_method": {"known_error": "We have no test on magnets or on bands as narrow as its electrons' and holes', whose masses depend strongly on the functional, and whose real carriers often hop as small polarons."}}, "run_times": {"this_property": ["r²SCAN single point with band energies, 4 runs (18 atoms, 144 k-points, spin-polarised): from 10 s (bands at 57 k-points) to 41 s (bands at 304 k-points) on 16 vCPUs, summing to 1.9 min.", "BoltzTraP2, band interpolation and Boltzmann transport (18 atoms, 4 bands, 321 irreducible k-points): 4 s on 4 vCPUs (AMD EPYC).", "Together these used 31 vCPU-minutes."]}}